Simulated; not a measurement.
{"formula": "MnPdAs", "space_group": "Pm", "property": "magnetic ground state among collinear orders", "method": {"name": "r²SCAN", "program": "dft", "known_error": "On metals of V to Ni other than oxides and halides in our tests, it told rightly whether a magnet has a net moment or is an antiferromagnet in 82 of 96, made strong magnets' net moments 14% too large on average, and gave moments to 13 of 22 that have no magnetic order. Its competing phases and elements may have used any of our builds. Put on one zero, their energies agreed within 0.13 meV per atom in nine of ten, but about one magnetic run in fifty ended in another state."}, "notes": ["The moments are spins alone, and a site's is that within a sphere whose radius is about 0.4 of its atom's shortest bond.", "A label such as Mn3 counts that element's sites, in the structure's order.", "Plain r²SCAN's moments in the antiferromagnetic metals that we tested were about right where the measured ones are large, but 1 to 2 μB too high where those are about 2 μB or less. Plain r²SCAN also gives moments, small or large, to many metals that have no magnetic order.", "r²SCAN's large moments on Mn made several metals' volumes over 5% too large in our tests."], "caution": "Some of these results are doubtful; see the notes after them.", "values": {"magnetic_order": "antiferromagnetic", "kind_of_order_is_decided_in_this_method": true, "net_moment_μB_per_formula_unit": 0.0, "site_moments_μB": {"Mn3": [3.72, -3.72], "Mn1": [3.75, -3.75], "Mn2": [3.68, -3.68], "As1": [0.05, -0.05], "As2": [0.13, -0.13]}, "list_of_orders": [{"order": "the ground state's order (spins opposed in 2/3 of the Mn–Mn pairs at 3.14 Å, all at 3.63 Å and 1/3 at 4.31 Å)", "energy_meV_per_magnetic_atom": -95}, {"order": "spins opposed in 2/3 of the Mn–Mn pairs at 3.14 Å, none at 3.63 Å and 2/3 at 4.31 Å", "energy_meV_per_magnetic_atom": -83}, {"order": "spins opposed in none of the Mn–Mn pairs at 3.14 Å, all at 3.63 Å and none at 4.31 Å", "energy_meV_per_magnetic_atom": -80}, {"order": "spins opposed in 2/3 of the Mn–Mn pairs at 3.14 Å, none at 3.63 Å and 1/3 at 4.31 Å", "energy_meV_per_magnetic_atom": -69}, {"order": "parallel spins", "energy_meV_per_magnetic_atom": 0}]}, "structure": {"cell": {"a": 6.654, "b": 3.626, "c": 6.746, "beta": 119.1}, "sites": [["Mn", "1a", 0, 0, 0], ["Mn", "1a", 0.2584, 0, 0.7267], ["Mn", "1a", 0.5276, 0, 0.2843], ["Pd", "1b", 0.2412, 0.5, 0.3741], ["Pd", "1b", 0.6722, 0.5, 0.0057], ["Pd", "1b", 0.8784, 0.5, 0.617], ["As", "1a", 0.6013, 0, 0.6809], ["As", "1a", 0.9231, 0, 0.3338], ["As", "1b", 0.2743, 0.5, 0.0013]], "relaxed_in": "r²SCAN", "starting_structure": "a calculated one from the Open Quantum Materials Database"}, "ground_state": {"method": "r²SCAN", "program": "dft", "energy_above_hull_meV_per_atom": 93}, "notes_on_the_results": {"notes": ["By their coarse meshes of k-points, the list's energies can be several meV off.", "The crystal's relaxation began in space group P-62m with 9 atoms in the primitive cell, and didn't keep that symmetry.", "Another structure of this formula, one from the Materials Project in space group P-62m, lies 62 meV per atom below the crystal.", "Spins are opposed in all of the Mn1–Mn2 pairs at 3.07 Å and in all of the Mn1–Mn3 pairs at 3.07 Å.", "This is the lowest state found from 21 collinear starts. The list's distances and energies, per Mn, are from rougher runs with fewer k-points, on one structure from earlier in the search, far from the final one. With the two compared states relaxed and with the full k-points, this state lies 91 meV per Mn below parallel spins. The list leaves out further states, from −65 up.", "By our own fit to the orders' energies, the couplings compete. So a non-collinear order, which this search leaves out, is likely to be lower."]}}